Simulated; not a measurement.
{"formula": "VPd5", "space_group": "Cmmm", "property": "magnetocrystalline anisotropy and orbital moments", "method": {"name": "r²SCAN with spin–orbit coupling, in the projected form, by second variation, summed by tetrahedra", "program": "dft", "known_error": "On 20 ferromagnetic metals in our tests, given their measured structures and orders, it had the measured easy direction for 16 and the anisotropy constant within a factor of two for 10, but another order can reverse its sign. r²SCAN has no unique form for spins that can tilt. On 60 random magnets with small cells, in the DFT code but with smearing, older PAW data and coarser k-meshes, the spin–orbit part in its multicollinear form, which we trust less, differed from the projected form's by a median of 21%, and had the other sign for 6. In the projected form, second variation came within 10% of self-consistent runs for 56 of the 58 of those that had both."}, "notes": ["In the calculated order, spins are opposed in all of the V–V pairs at 3.88 Å and in none at 5.49 Å. The real crystal's pattern can be another.", "The anisotropy is for 0 K, and includes the dipolar energy. We haven't tested the orbital moments against measurements.", "An element's sites are numbered as they come in the structure.", "The remaining notes are on the crystal's structure and ground state.", "r²SCAN can give a metal moments that are too large, or that the real one lacks, and can choose the wrong order."], "structure": {"cell": {"a": 3.878, "b": 11.662, "c": 3.89}, "sites": [["V", "2a", 0, 0, 0], ["Pd", "2c", 0.5, 0, 0.5], ["Pd", "4i", 0, 0.3388, 0], ["Pd", "4j", 0, 0.1638, 0.5]], "relaxed_in": "r²SCAN", "starting_structure": "a calculated one, made by putting other elements into a structure from the Materials Project or the Crystallography Open Database and relaxing it with the learned potential PET-OMat"}, "values": {"anisotropy_constant_MJ_per_m3": 0.031, "anisotropy_energy_meV_per_magnetic_atom": 0.017, "easy_axis": "c", "hard_axis": "[1 −0.20 0]", "direction_is_clear_of_the_k_point_error": false, "orbital_moments_μB": {"spins along c": {"V": 0.02, "Pd2": 0.001}, "spins along [1 0.56 0]": {"V": 0.014, "Pd2": 0.008}}}, "ground_state": {"method": "r²SCAN", "program": "dft", "energy_above_hull_meV_per_atom": 0, "magnetic_order": "antiferromagnetic"}, "notes_on_the_results": {"notes": ["Spin–orbit coupling is added to the collinear state by second variation. In r²SCAN the spin moments within atomic spheres are V ±1.58 μB.", "The easiest direction comes out as c. Spins along [1 0.56 0] cost 0.0170 meV per magnetic atom more, and along [1 −0.20 0], the hardest, 0.1553. The barrier between the first two is K = 0.031 MJ/m³, to within about 0.054 from the k-points and how they are summed. K is too near its error, so which direction is easier isn't settled. The order has less symmetry than the crystal, and this is for the domain whose spins are reversed by the shortest step along [1 −1 0] and kept by that along [110].", "In meV per magnetic atom, the energy along [1 0.56 0] less that along c is made of +0.0089 from spin–orbit coupling in second variation with smearing, +0.0127 from removing the smearing and −0.0046 from the dipolar fields between the atoms (without a sample's shape). Half the change in each element's spin–orbit energy is V +0.0239, Pd −0.0094. That splits what two elements cause together equally between them, and would add up to the first part if second order were exact. Here the shares add up to +0.0145, which is far from it, so they are at best a rough guide to which element causes the anisotropy.", "Orbital moments are means over a site's atoms, projected on orthogonalised (Löwdin) atomic orbitals, in second variation, and positive where parallel to the atom's spin.", "The dipolar part is summed over the spin density of the run without spin–orbit coupling. It leaves out each atom's field on itself, taking an atom to be all the points that lie nearest to it.", "In its projected form, r²SCAN sees the spin density only along the direction that is being tested, so a tilt of the spins away from that direction has no exchange field.", "The finest k-mesh has 1,960 points. The directions' energies are summed on it by tetrahedra, which have no smearing but converge more slowly with the k-mesh. The density, the spin and orbital moments and the elements' shares have a Gaussian smearing of 0.1 eV. The PAW data and the cutoff, of 429 eV, are the defaults of the DFT code."]}, "run_times": {"this_property": ["r²SCAN single point (12 atoms, 245 k-points, spin-polarised): 40 s on 8 vCPUs (Intel Xeon).", "NumPy and SciPy, dipolar sum over the spin density: 4 s on 8 vCPUs (Intel Xeon).", "r²SCAN single point with force-theorem magnetic anisotropy, continued from the converged state (12 atoms, 245 k-points, 1,960-point k-mesh for the non-self-consistent bands, spin-polarised): 4.8 min on 8 vCPUs (Intel Xeon).", "Together these used 44 vCPU-minutes."]}}